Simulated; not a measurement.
{"formula": "C18H18N8Pd", "space_group": "P-1", "property": "band gap under pressure", "method": {"name": "r²SCAN+rVV10, from cells of slightly less and more volume with the shape and atoms relaxed, at 0 K", "program": "dft", "known_error": "In our tests of r²SCAN on nine mostly stiff crystals without moments, the gap's dE/d ln V was on average 1.0 eV from the measured one and its dE/dP 7 meV per GPa, though a soft crystal's error per GPa can be many times that."}, "notes": ["Its molecules, chains or layers are only weakly bound to one another, so the modulus, and any slope per GPa, is rough.", "The remaining notes are on the crystal's structure and ground state.", "In a crystal of molecules, the gap in r²SCAN+rVV10 was typically 35 to 45% narrower than by G₀W₀ in our tests."], "caution": "Some of these results are doubtful; see the notes after them.", "structure": {"cell": {"a": 4.541, "b": 9.453, "c": 10.408, "alpha": 69.39, "beta": 87.15, "gamma": 78.13}, "sites": [["Pd", "1a", 0, 0, 0], ["C", "2i", 0.0051, 0.1467, 0.566], ["C", "2i", 0.0424, 0.3471, 0.1706], ["C", "2i", 0.0619, 0.0747, 0.7065], ["C", "2i", 0.1207, 0.474, 0.2138], ["C", "2i", 0.2496, 0.7378, 0.4785], ["C", "2i", 0.3128, 0.2287, 0.1688], ["C", "2i", 0.3111, 0.9509, 0.7702], ["C", "2i", 0.3686, 0.7716, 0.2444], ["C", "2i", 0.4388, 0.6964, 0.383], ["N", "2i", 0.1233, 0.8827, 0.201], ["N", "2i", 0.3239, 0.8954, 0.9083], ["N", "2i", 0.4358, 0.2201, 0.051], ["N", "2i", 0.463, 0.1246, 0.2831], ["H", "2i", 0.0639, 0.6043, 0.9314], ["H", "2i", 0.0756, 0.4337, 0.7963], ["H", "2i", 0.1203, 0.7094, 0.7597], ["H", "2i", 0.1608, 0.1118, 0.4949], ["H", "2i", 0.2037, 0.4275, 0.3204], ["H", "2i", 0.2955, 0.5256, 0.1492], ["H", "2i", 0.3027, 0.6814, 0.5872], ["H", "2i", 0.3586, 0.3921, 0.5856], ["H", "2i", 0.5066, 0.7452, 0.1643]], "relaxed_in": "r²SCAN+rVV10", "starting_structure": "a measured one from the Crystallography Open Database"}, "values": {"gap_slope_with_pressure_meV_per_GPa": -59.9, "gap_slope_with_log_volume_eV": 0.79, "least_direct_gap_slope_with_log_volume_eV": 0.79, "hydrostatic_bulk_modulus_GPa": 13.1}, "ground_state": {"method": "r²SCAN+rVV10", "program": "dft", "energy_above_hull_meV_per_atom": 184, "band_gap_eV": 2.45, "magnetic_order": "none"}, "notes_on_the_results": {"notes": ["With 2% less and more volume (steps of 0.02 in ln V), and the shape and atoms relaxed, the pressure changes by +0.29 and −0.24 GPa, which is a bulk modulus of 13.1 GPa. Each 1% of volume changes a by 0.37%, b by 0.37% and c by 0.23%, and the angles too.", "The r²SCAN+rVV10 gap changes by −16 meV when squeezed and by +15 meV when stretched, so dE/d ln V is 0.79 eV and dE/dP is −59.9 meV per GPa.", "The gap stays direct, so the least direct gap has nearly the same slope.", "A slope of under 1 eV in the volume is within the method's error, so even its sign is unsure.", "The remaining notes are on the crystal's structure and ground state.", "Its volume ends 6% smaller than in the measured structure from which it began. The calculation leaves out thermal and zero-point expansion."]}, "run_times": {"this_property": ["r²SCAN+rVV10 relaxation in a fixed cell, 11 runs (45 atoms, 96 k-points): from 16 s (2 steps) to 2.1 min (9 steps) on 16 vCPUs, summing to 8.9 min.", "r²SCAN+rVV10 single point with band energies, 3 runs (45 atoms, 30 k-points, bands at 68 k-points): 11 to 29 s each on 16 vCPUs, summing to 53 s.", "Together these used 2.6 vCPU-hours."]}}